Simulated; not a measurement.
{"formula": "VB2", "space_group": "P6/mmm", "property": "relaxed structure and ground state", "method": {"name": "optB88-vdW", "program": "VASP 6.6.1", "in_general": "The crystal is relaxed with density functional theory in VASP, a plane-wave PAW code, using optB88-vdW, a nonlocal van der Waals functional, with spin. DFT starts from a learned potential's guess (PET-MAD or PET-OMat) where that lies near the starting structure, and from the starting structure too where the guess goes far. A few collinear magnetic orders are tried wherever a moment survives, and the relaxation keeps the starting symmetry unless such an order lowers it. All this is at 0 K, for perfectly ordered crystals, without zero-point energy, spin–orbit coupling or a Hubbard U. VASP gives the energies, forces and stresses, and our own optimiser moves the atoms and the cell, with the stress corrected for the finite cutoff."}, "values": {"volume_Å3_per_atom": 7.87, "density_g_per_cm3": 5.1, "formation_energy_eV_per_atom": -0.709, "band_gap_eV": 0.0, "magnetic_order": "none"}, "structure": {"cell": {"a": 2.992, "c": 3.046}, "sites": [["V", "1a", 0, 0, 0], ["B", "2d", "1/3", "2/3", 0.5]], "relaxed_in": "optB88-vdW", "starting_structure": "a measured one from the Crystallography Open Database", "before_relaxation": {"space_group": "P6/mmm", "cell": {"a": 2.998, "c": 3.056}, "sites": [["V", "1a", 0, 0, 0], ["B", "2d", "1/3", "2/3", 0.5]]}}, "measured": ["Measured at 295 K: a = 2.998 Å and c = 3.056 Å (Terlan et al., Acta Crystallographica B, 2015; COD 2107290). The relaxed volume is 0.7% smaller."], "notes_on_the_results": {"notes": ["Relaxed VB₂: space group P6/mmm, 3 atoms in the primitive cell, 7.87 Å³ per atom, 5.10 g/cm³", "Neighbours: V has 12 B at 2.30 Å and 8 V (6 at 2.99 and 2 at 3.05 Å). B has 3 B at 1.73 Å and 6 V at 2.30 Å.", "Formation energy: −0.709 eV per atom, from bcc V (space group Im-3m) and α-rhombohedral B (space group R-3m).", "Magnetism: no moments. No lower state came from starting with parallel or opposed spins.", "Band gap (optB88-vdW): none, so it is a metal. The density of states at the Fermi level, averaged over about 0.1 eV, is 0.44 per eV per atom."]}, "run_times": {"this_calculation": ["VASP, optB88-vdW single point, 11 runs (light settings): from 11 s (3 atoms, 11×11×11 k-mesh) to 48 s (6 atoms, 648 k-points, spin-polarised) on 16 vCPUs, summing to 4.1 min.", "The learned potential PET-OMat, finite-difference Hessian to precondition DFT's relaxation, 2 runs (3 atoms): 10 to 11 s each on 4 vCPUs (AMD EPYC).", "VASP, optB88-vdW relaxation, 2 runs (3 atoms, 3 steps): 31 s (10×10×10 k-mesh) and 72 s (18×18×18 k-mesh) on 16 vCPUs (AMD EPYC).", "VASP, optB88-vdW single point with band energies (3 atoms, 13×13×13 k-mesh, bands at 340 k-points): 36 s on 16 vCPUs (Intel Xeon).", "Together these used 1.7 vCPU-hours."]}}